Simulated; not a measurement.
{"formula": "NdCo2In", "space_group": "Pmma", "property": "magnetic moments under pressure", "method": {"name": "r²SCAN, from cells of slightly less and more volume with the shape and atoms relaxed, at 0 K", "program": "our DFT code", "known_error": "In our tests of r²SCAN on three strongly magnetic metals, the net moment's fall with pressure was within 12% of the measured one in two of them, but three times too small in YFe₂, and in 29 crystals whose d ln m/d ln V was 1 or more, another meta-GGA found no magnetic order in half, and typically differed by a factor of two in the rest; none of those tests used our PAW files with 4f in the core."}, "notes": ["The remaining notes are on the crystal's structure and ground state.", "Nd is calculated as trivalent, with its 4f electrons held in the core, so their moment and levels are left out. Its PAW file is pslibrary's, regenerated with an added f projector that was set by agreement with VASP.", "r²SCAN puts the magnetic metals Cr, Fe and Co too low in energy beside many of their compounds, so one that has been made can seem unstable, most of all where that element is among its competing phases.", "r²SCAN can give a metal moments that are too large, or that the real one lacks, and can choose the wrong order."], "caution": "Some of these results are doubtful; see the notes after them.", "structure": {"cell": {"a": 5.136, "b": 4.026, "c": 7.486}, "sites": [["Nd", "2e", 0.25, 0, 0.2993], ["Co", "2b", 0, 0.5, 0], ["Co", "2e", 0.25, 0, 0.9281], ["In", "2f", 0.25, 0.5, 0.6666]], "relaxed_in": "r²SCAN", "starting_structure": "a calculated one from the Materials Project"}, "values": {"log_moment_slope_with_log_volume": 0.79, "hydrostatic_bulk_modulus_GPa": 80.6}, "ground_state": {"method": "r²SCAN", "program": "our DFT code", "energy_above_hull_meV_per_atom": 72, "magnetic_order_without_4f_moments": "ferromagnetic", "kind_of_order_is_decided_in_this_method": false}, "notes_on_the_results": {"notes": ["With 2% less and more volume (steps of 0.02 in ln V), and the shape and atoms relaxed, in the same magnetic order, the pressure changes by +1.68 and −1.55 GPa, which is a bulk modulus of 80.6 GPa. Each 1% of volume changes a by 0.35%, b by 0.21% and c by 0.44%.", "The integral of the spin density's size, which is 1.13 μB per atom, changes by −1.74% when squeezed and by +1.42% when stretched, so d ln m/d ln V is 0.79. The net moment changes by −0.068 and +0.047 μB per formula unit.", "Its elastic constants didn't settle whether the structure is mechanically stable, and these results are for it with its symmetry kept.", "The remaining notes are on the crystal's structure and ground state.", "The magnetic order is undecided, since the lowest states are too close to rank with confidence."]}, "run_times": {"this_property": ["Our DFT code, r²SCAN relaxation in a fixed cell, 6 runs (8 atoms, 560 k-points, spin-polarised): from 21 s (3 steps) to 87 s (4 steps) on 16 vCPUs, summing to 3.9 min."]}}